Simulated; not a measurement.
{"formula": "Rb3Pa2UN6", "space_group": "C2/m", "property": "effective masses", "method": {"name": "r²SCAN without spin–orbit coupling or phonons, as the bare bands' conductivity masses, averaged over each edge's carriers at 300 K", "program": "The DFT code and BoltzTraP2 26.3.1", "known_error": "We have no test on magnets or on bands as narrow as its holes', whose masses depend strongly on the functional, and whose real carriers often hop as small polarons."}, "notes": ["A carrier's mass is the harmonic mean over directions.", "The distance to the next band is the least at one k-point, among the states within 0.1 eV of the edge.", "A density-of-states mass is that of one band with both spins which would hold as many carriers.", "The moments are held in their order, which a real crystal may have lost at 300 K. Another order, even of nearly the same energy, can halve or double a heavy mass.", "Values are capped at 50 mₑ. A heavier mass is only rough, and the interpolation's noise can make it far too light.", "In reality an actinide's 5f bands are much changed by spin–orbit coupling and by correlation, which are left out, so the figures for any edge that is made of them are only a rough guide.", "Coordinates of k are in the reciprocal axes of the conventional cell.", "The remaining notes are on the crystal's structure and ground state.", "Few compounds of Pa have been made, so a missing competing phase is likelier than usual.", "A partly filled 5f shell has several states in r²SCAN, and a calculation can end in one that is up to 0.1 eV per atom above the lowest, with another gap and another ranking of the magnetic orders. In our tests against measurement, r²SCAN bound U₂N₃ too strongly, by 0.12 to 0.15 eV per atom, though it had UN's formation energy right.", "The ground state's moments on uranium are the spins alone, without the orbital moments that spin–orbit coupling brings. The real moments on uranium, and their order, may be quite different, or they may vanish.", "r²SCAN puts the filled 5f levels of uranium too high and the empty ones too low, so the real gap may be much wider than r²SCAN's.", "With spin–orbit coupling a gap in r²SCAN is usually too narrow, so it needn't be nearer the real one than the gap without.", "r²SCAN can choose the wrong magnetic order, or give one to a crystal that really has none."], "caution": "Some of these results are doubtful; see the notes after them.", "structure": {"cell": {"a": 6.22, "b": 10.773, "c": 7.015, "beta": 107.19}, "sites": [["Rb", "2a", 0, 0, 0], ["Rb", "4g", 0, 0.3342, 0], ["Pa", "4h", 0, 0.1667, 0.5], ["U", "2d", 0, 0.5, 0.5], ["N", "4i", 0.2205, 0, 0.6523], ["N", "8j", 0.2158, 0.3349, 0.6523]], "relaxed_in": "r²SCAN", "starting_structure": "a calculated one from the Alexandria database"}, "values": {"electron_mass_mₑ": 1.6, "electron_masses_by_direction_mₑ": {"normal to the ab plane": 1.2, "along a": 1.9, "along b": 1.9}, "electron_density_of_states_mass_mₑ": 1.0, "effective_density_of_conduction_states_at_300_K_per_cm3": 2.5e+19, "conduction_bottom_at": "zone-boundary point k = (0, 0, 0.5)", "distance_to_the_next_conduction_band_of_its_spin_eV": 0.25, "distance_to_the_conduction_bottom_of_the_other_spin_eV": 0.16, "hole_mass_mₑ": 35, "hole_masses_by_direction_mₑ": {"at 7° from [101]": 18, "at 14° from [10−1]": "over 50", "along b": "over 50"}, "hole_density_of_states_mass_mₑ": 16, "effective_density_of_valence_states_at_300_K_per_cm3": 1.5e+21, "valence_top_at": "zone-boundary point k = (0, 1, 0)", "distance_to_the_next_valence_band_of_its_spin_eV": 1.13, "distance_to_the_valence_top_of_the_other_spin_eV": 1.12}, "ground_state": {"method": "r²SCAN", "program": "dft", "energy_above_hull_meV_per_atom": 3, "magnetic_order": "ferromagnetic", "kind_of_order_is_decided_in_this_method": false}, "notes_on_the_results": {"notes": ["Holes, whose edge lies at the zone-boundary point k = (0, 1, 0): 18.1 mₑ at 7° from [101], 58 at 14° from [10−1] and 80 along b, with a harmonic mean of 35.3. Their density-of-states mass, that of one band with both spins which would hold as many carriers as all their valleys do, is 15.6 mₑ. At the edge's own wavevector, the next band of its spin lies 1.15 eV lower. Among the states within 0.1 eV of the edge, that vertical distance falls to about 1.13 eV. The other spin's edge lies about 1.12 eV lower.", "The gap of these bands, 1.01 eV, is well under HSE06's, 2.77, so their edges may be other states than the real ones, or have other shapes.", "The remaining notes are on the crystal's structure and ground state.", "The magnetic order is undecided, since the lowest states are too close to rank with confidence.", "The gap depends on the order: in r²SCAN and on the same k-points, another state, with opposed spins and no net moment, has a gap that is 0.13 eV wider."]}, "run_times": {"this_property": ["r²SCAN single point with band energies, 5 runs (12 atoms, 192 k-points, spin-polarised): from 10 s (bands at 128 k-points) to 38 s (bands at 320 k-points) on 16 vCPUs, summing to 2.0 min.", "BoltzTraP2, band interpolation and Boltzmann transport (12 atoms, 9 bands, 421 irreducible k-points): 6 s on 4 vCPUs (AMD EPYC).", "Together these used 32 vCPU-minutes."]}}